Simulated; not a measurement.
{"formula": "ZnAl2I8", "space_group": "C2/m", "property": "Bader charges", "method": {"name": "r²SCAN+rVV10, with Bader's analysis of the density", "program": "our DFT code", "known_error": "In our tests on over 100 crystals, our DFT code's and VASP's mean charges of an element differed by 0.01 e in the median, and by about 0.3 e at most, in perchlorates, where our DFT code's match a calculation with all the electrons."}, "notes": ["Sites are numbered by element in the order of the structure's list, and are given only where an element's atoms differ by 0.05 e or more.", "A Bader charge is not an oxidation state: in a salt it's usually smaller, and in an alloy it also counts how the atoms share the space.", "Our own script averages the atoms' charges, and gives any maximum of the density on a bond between two like atoms of a non-metal or metalloid to those atoms.", "The values leave out spin–orbit coupling.", "The remaining notes are on the crystal's structure and ground state.", "The gap of a halide in r²SCAN+rVV10 is typically 25 to 35% too narrow, by our tests.", "With spin–orbit coupling a gap in r²SCAN+rVV10 is usually too narrow, so it needn't be nearer the real one than the gap without."], "caution": "The crystal's structure or ground state is in some doubt; see the notes after the results.", "structure": {"cell": {"a": 14.41, "b": 8.656, "c": 6.799, "beta": 90.86}, "sites": [["Zn", "2a", 0, 0, 0], ["Al", "4i", 0.1743, 0, 0.6175], ["I", "4i", 0.1735, 0, 0.243], ["I", "4i", 0.3406, 0, 0.7287], ["I", "8j", 0.0817, 0.2274, 0.763]], "relaxed_in": "r²SCAN+rVV10", "starting_structure": "a calculated one from the Alexandria database"}, "values": {"mean_charges_e": {"Zn": 0.9, "Al": 2.19, "I": -0.66}, "charges_of_unlike_sites_e": {"I1": -0.67, "I2": -0.72, "I3": -0.62}, "mean_basin_volumes_Å3": {"Zn": 13.5, "Al": 6.8, "I": 49.3}}, "ground_state": {"method": "r²SCAN+rVV10", "program": "our DFT code", "energy_above_hull_meV_per_atom": 27, "magnetic_order": "none"}, "notes_on_the_results": {"notes": ["The remaining notes are on the crystal's structure and ground state.", "The crystal's relaxation moved far from the starting structure."]}, "run_times": {"this_property": ["Our DFT code, r²SCAN+rVV10 single point with Bader charges (11 atoms, 90 k-points): 25 s on 16 vCPUs (Intel Xeon)."]}}